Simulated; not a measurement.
{"formula": "LaMgAl", "space_group": "P6_3mc", "property": "plasma frequency and Fermi velocity", "method": {"name": "r²SCAN", "program": "The DFT code and BoltzTraP2 26.3.1", "known_error": "In our tests on 28 metals, its plasma frequencies missed the measured ones by 13% in the median and were mostly too high, most of all in the magnets Fe and FeSn, at 1.7 and 2.6 times the measured."}, "notes": ["BoltzTraP2 interpolated the bands from 1729 irreducible k-points. The sums over the Fermi surface are at 300 K, without spin–orbit coupling. The plasma frequency is Drude's, unscreened. All electrons are taken to have one mean free path λ, which isn't calculated. Correlations that make electrons heavier are left out."], "values": {"plasma_frequency_eV": 1.54, "rms_fermi_velocity_1e5_m_per_s": 3.94, "resistivity_times_mean_free_path_1e-16_ohm_m2": 86.1, "lowest_plasma_frequency_eV": 0.95, "highest_plasma_frequency_eV": 1.76, "resistivity_times_mean_free_path_along_best_axis_1e-16_ohm_m2": 68.2, "resistivity_times_mean_free_path_along_worst_axis_1e-16_ohm_m2": 182}, "structure": {"cell": {"a": 4.923, "c": 7.774}, "sites": [["La", "2a", 0, 0, 0], ["Mg", "2b", "1/3", "2/3", 0.2229], ["Al", "2b", "1/3", "2/3", 0.786]], "relaxed_in": "r²SCAN", "starting_structure": "a calculated one from the Alexandria database"}, "ground_state": {"method": "r²SCAN", "program": "dft", "energy_above_hull_meV_per_atom": 48, "magnetic_order": "none"}, "notes_on_the_results": {"notes": ["The plasma frequency is 1.76 eV in the ab plane and 0.95 along c, with a root mean square of 1.54. On their own k-mesh, these sums have 0.16 states per eV and atom at the Fermi level.", "The resistivity times λ is 68.2 × 10⁻¹⁶ Ω m² in the ab plane and 182 along c, with a harmonic mean of 86.1.", "The remaining notes are on the crystal's structure and ground state.", "Another structure of this formula, one built by analogy with a form of YMgAl, in space group P-62m, lies 39 meV per atom below the crystal."]}, "run_times": {"this_property": ["r²SCAN single point with band energies, 2 runs (6 atoms, 320 k-points): 11 s (bands at 56 k-points) and 12 s (bands at 105 k-points) on 4 vCPUs (Intel Xeon).", "r²SCAN single point with band energies, 7 runs (6 atoms, 320 k-points): from 6 s (bands at 320 k-points) to 33 s (bands at 1,729 k-points) on 16 vCPUs, summing to 83 s.", "BoltzTraP2, band interpolation and Boltzmann transport, 5 runs (6 atoms): from 2 s (5 bands, 105 irreducible k-points) to 22 s (6 bands, 1,729 irreducible k-points) on 4 vCPUs (AMD EPYC), summing to 36 s.", "Together these used 26 vCPU-minutes."]}}